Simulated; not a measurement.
{"formula": "Hf2CrB6", "space_group": "P6/mmm", "property": "Bader charges", "method": {"name": "r²SCAN, with Bader's analysis of the density", "program": "our DFT code", "known_error": "In our tests on over 100 crystals, our DFT code's and VASP's mean charges of an element differed by 0.01 e in the median, and by about 0.3 e at most, in perchlorates, where our DFT code's match a calculation with all the electrons."}, "notes": ["A Bader charge is not an oxidation state: in a salt it's usually smaller, and in an alloy it also counts how the atoms share the space.", "Our own script averages the atoms' charges, and gives any maximum of the density on a bond between two like atoms of a non-metal or metalloid to those atoms.", "Electrons between the atoms, as in an electride, count as an atom's unless the density has a maximum there.", "The values leave out spin–orbit coupling.", "The remaining notes are on the crystal's structure and ground state.", "r²SCAN puts the magnetic metals Cr, Fe and Co too low in energy beside many of their compounds, so one that has been made can seem unstable, most of all where that element is among its competing phases.", "r²SCAN can give a metal moments that are too large, or that the real one lacks, and can choose the wrong order."], "structure": {"cell": {"a": 5.343, "c": 3.394}, "sites": [["Hf", "2c", "1/3", "2/3", 0], ["Cr", "1a", 0, 0, 0], ["B", "6k", 0.329, 0, 0.5]], "relaxed_in": "r²SCAN", "starting_structure": "a guess, made by putting other elements into a known structure and scaling its cell"}, "values": {"mean_charges_e": {"Hf": 1.7, "Cr": 1.08, "B": -0.75}, "mean_basin_volumes_Å3": {"Hf": 11.2, "Cr": 9.5, "B": 8.7}}, "ground_state": {"method": "r²SCAN", "program": "our DFT code", "energy_above_hull_meV_per_atom": 57, "magnetic_order": "ferromagnetic"}, "run_times": {"this_property": ["Our DFT code, r²SCAN single point with Bader charges (9 atoms, 1,215 k-points, spin-polarised): 51 s on 4 vCPUs (AMD EPYC)."]}}